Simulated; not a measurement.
{"formula": "LaRhCuSn2", "space_group": "P4/nmm", "property": "Bader charges", "method": {"name": "r²SCAN, with Bader's analysis of the density", "program": "our DFT code", "known_error": "In our tests on over 100 crystals, our DFT code's and VASP's mean charges of an element differed by 0.01 e in the median, and by about 0.3 e at most, in perchlorates, where our DFT code's match a calculation with all the electrons."}, "notes": ["Sites are numbered by element in the order of the structure's list, and are given only where an element's atoms differ by 0.05 e or more.", "A Bader charge is not an oxidation state: in a salt it's usually smaller, and in an alloy it also counts how the atoms share the space.", "Our own script averages the atoms' charges, and gives any maximum of the density on a bond between two like atoms of a non-metal or metalloid to those atoms.", "Electrons between the atoms, as in an electride, count as an atom's unless the density has a maximum there.", "The values leave out spin–orbit coupling."], "structure": {"origin_choice": 2, "cell": {"a": 4.469, "c": 10.784}, "sites": [["La", "2c", 0.25, 0.25, 0.2423], ["Rh", "2a", 0.75, 0.25, 0], ["Cu", "2c", 0.25, 0.25, 0.6333], ["Sn", "2b", 0.75, 0.25, 0.5], ["Sn", "2c", 0.25, 0.25, 0.87]], "relaxed_in": "r²SCAN", "starting_structure": "a calculated one from the Open Quantum Materials Database"}, "values": {"mean_charges_e": {"La": 1.54, "Rh": -0.83, "Cu": -0.52, "Sn": -0.1}, "charges_of_unlike_sites_e": {"Sn1": -0.22, "Sn2": 0.02}, "mean_basin_volumes_Å3": {"La": 23.0, "Rh": 21.3, "Cu": 17.3, "Sn": 23.1}}, "ground_state": {"method": "r²SCAN", "program": "our DFT code", "energy_above_hull_meV_per_atom": 30, "magnetic_order": "none"}, "run_times": {"this_property": ["Our DFT code, r²SCAN single point with Bader charges (10 atoms, 384 k-points): 65 s on 4 vCPUs (Intel Xeon)."]}}